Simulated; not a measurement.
{"formula": "Li6Nd(BO3)3", "space_group": "P2_1/c", "property": "elastic stiffness", "method": {"name": "r²SCAN, from the stresses under strains of about 1% with the atoms relaxed, at 0 K", "program": "our DFT code", "known_error": "In our tests of r²SCAN on semiconductors and insulators without moments, the bulk modulus was typically 6% from the measured one (167 crystals), and the shear modulus 4%, mostly too high (57)."}, "notes": ["The constants are the independent ones, in Voigt's notation, with x along a and y in the plane of a and b.", "The first three moduli are a polycrystal's, as Hill's means of Reuss's and Voigt's bounds, and they give the sound speeds and the Debye temperature. The hydrostatic bulk modulus is a single crystal's, in the limit of zero pressure. The minimum conductivity is Cahill's estimate of what vibrations alone would carry in the same solid fully disordered, at high temperature, and isn't the crystal's.", "An elastically stable crystal can still have unstable vibrations.", "With 4f held in the core, any softening from those electrons' order or their response to a strain is left out. In our tests on 19 such crystals of trivalent lanthanides, eight of them elements, the bulk modulus was typically 4% from the measured one.", "The remaining notes are on the crystal's structure and ground state.", "Nd is calculated as trivalent, with its 4f electrons held in the core, so their moment and levels are left out. Its PAW file is pslibrary's, regenerated with an added f projector that was set by agreement with VASP.", "The gap in r²SCAN is usually too narrow, but the 4f levels that are left out, above all Pr's and Tb's, can really lie inside a wide gap, and make the real one narrower still."], "values": {"bulk_modulus_GPa": 80.1, "shear_modulus_GPa": 39.3, "young_modulus_GPa": 101, "poisson_ratio": 0.29, "elastically_stable": true, "elastic_constants_GPa": {"C11": 157, "C12": 60.2, "C13": 49.9, "C22": 141, "C23": 51.6, "C33": 113, "C44": 43.2, "C55": 30.8, "C66": 47.5, "C15": 17.3, "C25": -1.1, "C35": 4.0, "C46": 11.3}, "density_g_per_cm3": 3.08, "hydrostatic_bulk_modulus_GPa": 78.5, "bulk_modulus_bounds_GPa": [78.5, 81.7], "shear_modulus_bounds_GPa": [37.6, 41.0], "universal_anisotropy_index": 0.49, "bulk_over_shear_modulus": 2.04, "young_moduli_along_x_y_z_GPa": [115, 106, 88.4], "linear_compressibilities_along_x_y_z_per_TPa": [3.47, 3.45, 5.82], "longitudinal_sound_speed_km_per_s": 6.56, "transverse_sound_speed_km_per_s": 3.57, "mean_sound_speed_km_per_s": 3.99, "debye_temperature_K": 546, "minimum_lattice_thermal_conductivity_W_per_m_K": 1.6}, "structure": {"cell": {"a": 7.275, "b": 16.527, "c": 6.746, "beta": 105.52}, "sites": [["Li", "4e", 0.0469, 0.0295, 0.1704], ["Li", "4e", 0.0564, 0.7029, 0.0523], ["Li", "4e", 0.1925, 0.5341, 0.0551], ["Li", "4e", 0.2119, 0.2052, 0.8681], ["Li", "4e", 0.3598, 0.0504, 0.9221], ["Li", "4e", 0.4282, 0.0028, 0.3249], ["Nd", "4e", 0.4193, 0.6893, 0.8483], ["B", "4e", 0.0559, 0.6129, 0.6869], ["B", "4e", 0.2097, 0.1183, 0.4963], ["B", "4e", 0.4172, 0.6335, 0.3385], ["O", "4e", 0.0343, 0.086, 0.4112], ["O", "4e", 0.0692, 0.6953, 0.7213], ["O", "4e", 0.1068, 0.0753, 0.9247], ["O", "4e", 0.2183, 0.5668, 0.7704], ["O", "4e", 0.2324, 0.1997, 0.5497], ["O", "4e", 0.3416, 0.6821, 0.1692], ["O", "4e", 0.3738, 0.0713, 0.5366], ["O", "4e", 0.4174, 0.5518, 0.3242], ["O", "4e", 0.4987, 0.172, 0.9759]], "relaxed_in": "r²SCAN", "starting_structure": "a calculated one from the Materials Project"}, "ground_state": {"method": "r²SCAN", "program": "our DFT code", "energy_above_hull_meV_per_atom": 6, "magnetic_order_without_4f_moments": "none"}, "run_times": {"this_property": ["Our DFT code, r²SCAN relaxation in a fixed cell for the elastic constants, 9 runs (76 atoms, 24 k-points): from 49 s (5 steps) to 1.8 min (6 steps) on 16 vCPUs (Intel Xeon), summing to 11 min."]}}